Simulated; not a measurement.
{"formula": "Pd3P2S8", "space_group": "P-3m1", "property": "orbital make-up of the electronic states", "method": {"name": "r²SCAN+rVV10, with Löwdin's projections of the states", "program": "our DFT code", "known_error": "In our tests on 61 crystals, our DFT code and VASP agreed within 0.05 eV on a centre and 1 point on a share nine times in ten, but another choice of orbitals often changes a share by 10 to 60% of itself, and typically moves a centre by 0.1 eV, or by 0.3 for an early metal's d and 0.7 for a metal's p."}, "notes": ["Our DFT code projects the states on free atoms' orbitals, made orthogonal by Löwdin's method, and our own script averages over energy, so counts and shares are approximate.", "A shell's centre is the mean energy of the middle 80% of its filled states, over all its element's atoms, and its marks are the means around their 10% and 90% points. Its count includes its share of the bonds, so a formally empty shell has one too.", "Energies are from the valence-band top, and states are counted down to −12 eV, or −17 for P 3p and S 3p. A shell may have gaps between its marks, so its centre is a mean and needn't be a level. Weight in a distant band can pull a mark far out, and the centre too.", "The shares of the highest filled and the lowest empty state are means over any states that are degenerate with them. Those within 0.3 eV can differ, since a flatter band nearby can outweigh that state.", "The rest of the states lies in shells that aren't named, such as most elements' outer s, or in no orbital, as between the atoms. Most metals' empty p shells aren't projected on, so their neighbours' counts and shares take in part of that weight.", "The remaining notes are on the crystal's structure and ground state.", "The gap in r²SCAN+rVV10 is typically 20 to 30% too narrow, by our tests."], "structure": {"cell": {"a": 6.882, "c": 7.242}, "sites": [["Pd", "3e", 0.5, 0, 0], ["P", "2d", "1/3", "2/3", 0.3333], ["S", "2d", "1/3", "2/3", 0.5972], ["S", "6i", 0.1794, 0.8206, 0.1872]], "relaxed_in": "r²SCAN+rVV10", "starting_structure": "a measured one from the Crystallography Open Database"}, "values": {"filled_shells": {"Pd 4d": {"electrons_per_atom": 8.9, "centre_eV": -2.25, "lower_mark_eV": -5.0, "upper_mark_eV": -0.6}, "P 3p": {"electrons_per_atom": 2.8, "centre_eV": null, "lower_mark_eV": null, "upper_mark_eV": -2.6}, "S 3p": {"electrons_per_atom": 4.4, "centre_eV": -3.05, "lower_mark_eV": -6.3, "upper_mark_eV": -0.7}}, "shares_within_0.3_eV_of_the_valence_band_top_percent": {"Pd 4d": 56, "S 3p": 37, "P 3p": 1, "the rest": 7}, "shares_within_0.3_eV_of_the_conduction_band_bottom_percent": {"S 3p": 50, "Pd 4d": 36, "P 3p": 3, "the rest": 10}, "shares_of_the_highest_filled_state_percent": {"Pd 4d": 48, "S 3p": 44, "P 3p": 1, "the rest": 7}, "shares_of_the_lowest_empty_state_percent": {"S 3p": 42, "Pd 4d": 39, "P 3p": 5, "the rest": 14}}, "ground_state": {"method": "r²SCAN+rVV10", "program": "our DFT code", "energy_above_hull_meV_per_atom": 0, "magnetic_order": "none"}, "notes_on_the_results": {"notes": ["Part of P 3p lies far down, among the s bands, which pull its lower mark down to −13.5 eV, and can pull its centre too, which comes out at −7.67 eV, so neither is given as a value."]}, "run_times": {"this_property": ["Our DFT code, r²SCAN+rVV10 single point with density of states (13 atoms, 100 k-points, 800-point k-mesh for the density of states): 17 s on 16 vCPUs (AMD EPYC)."]}}